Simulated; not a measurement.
{"formula": "K4Nb2S11", "space_group": "Pca2_1", "property": "an insulator's band gap by Slater's half-occupation idea, a semilocal stand-in for GW", "method": {"name": "the DFT-1/2 method, starting from the crystal as relaxed in r²SCAN+rVV10", "program": "VASP 6.6.1; Quantum ESPRESSO 7.5 for the free atoms' tabulated potentials", "run_in": "PBEsol-1/2", "in_general": "Ferreira, Marques and Teles's method (2008) adds to PBEsol the change in an atom's potential on losing half an electron, cut off to give the widest gap. It is self-consistent, without spin–orbit coupling. Against Tran and Blaha's measured gaps (2017), ours average 0.3 eV too wide for 32 semiconductors (at worst 1.0), and too narrow for five wide-gap oxides (0.5), seven wide-gap halides (1.0), and copper(I) oxide and halides (0.9). Quantum ESPRESSO's atomic code gives that change in the potential, and VASP the levels. Our own scripts trim the change, add it to the PAW data, choose the shells and radii, and find the band edges.", "caveats": ["Its base functional and its rule for d shells were kept here partly because the alternatives overshot measured gaps further, and this crystal may have been among those compared."]}, "structure": {"cell": {"a": 13.093, "b": 7.417, "c": 17.83}, "sites": [["K", "4a", 0.038, 0.2102, 0], ["K", "4a", 0.0853, 0.1824, 0.2973], ["K", "4a", 0.2121, 0.8024, 0.1504], ["K", "4a", 0.226, 0.6494, 0.8983], ["Nb", "4a", 0.0635, 0.259, 0.7453], ["Nb", "4a", 0.1211, 0.2046, 0.5562], ["S", "4a", 0.0192, 0.4737, 0.6432], ["S", "4a", 0.0221, 0.0237, 0.6498], ["S", "4a", 0.0478, 0.7609, 1.0016], ["S", "4a", 0.0608, 0.4025, 0.4502], ["S", "4a", 0.0836, 0.7463, 0.309], ["S", "4a", 0.1023, 0.5817, 0.7313], ["S", "4a", 0.1636, 0.0113, 0.8003], ["S", "4a", 0.184, 0.2559, 0.8538], ["S", "4a", 0.1904, 0.9745, 0.493], ["S", "4a", 0.2355, 0.415, 0.0725], ["S", "4a", 0.2473, 0.2347, 0.6604]], "relaxed_in": "r²SCAN+rVV10", "starting_structure": "a measured one from the Crystallography Open Database"}, "values": {"band_gap_in_PBEsol-1/2_in_eV": 1.73, "excess_of_the_least_direct_gap_over_the_band_gap_in_PBEsol-1/2_in_eV": 0}, "notes_on_the_results": {"notes": ["Band gap in PBEsol-1/2, by VASP, on the structure that r²SCAN+rVV10 gave: 1.73 eV, direct, at a point near k = (0.22, 0.5, 0). Here k is in the reciprocal axes of the conventional cell.", "In plain PBEsol, the valence top's projection on the atoms' orbitals is 92% S p. A quarter of an electron was taken from S 3p, since its atoms are bonded to corrected atoms and share the hole with them.", "The radius was scanned on a coarser k-mesh, where plain PBEsol gives a gap of 1.33 eV. With S 3p's potential cut off at 1.57, 1.83 and 2.14 Å, the gap is 1.69, 1.73 and 1.66 eV, so 1.80 Å was taken, at the peak of a curve through those.", "With the correction, the projection is 94% S p at the valence top, and 59% Nb d and 28% S p at the conduction bottom.", "Band gap in r²SCAN+rVV10 itself, by our DFT code in the ground state: 1.62 eV, direct, at the zone-boundary point k = (0, 0.5, 0)."]}, "run_times": {"this_calculation": ["VASP, PBEsol-1/2 ground state and band-edge search, with the coarser runs that choose the correction (68 atoms, 6 k-points): 5.1 h on 60 vCPUs (AMD EPYC)."]}}